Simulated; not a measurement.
{"material": "amorphous Fe₄₁P₂₂Zr₁₉Co₁₈", "nominal_atomic_percent": {"Co": 18.0, "Fe": 41.0, "P": 22.0, "Zr": 19.0}, "how_its_cells_were_made": "The learned potential PET-OMat-S 1.0 cooled 4 melts of about 100 atoms (starting temperature 1900 to 2000 K) at 20 to 22 K/ps, with its pressure corrected to DFT's, to 45% of their starting temperature, and then to 300 K in a few ps. VASP, in r²SCAN at one k-point, with collinear spin from a ferromagnetic start, then relaxed each glass's atoms and volume at 0 K. So fast a quench leaves more disorder than a real glass has, and the composition may really crystallise or unmix.", "cell": "Number 3 of 4. One cell's values scatter about the glass's.", "atoms_in_the_cell": {"Co": 18, "Fe": 41, "P": 22, "Zr": 19}, "structure": {"method": "A learned potential's quench, relaxed in r²SCAN by VASP.", "cubic_cell_side_angstrom": 11.082, "positions_angstrom": {"Co": [[2.0, 2.67, 11.06], [1.15, 0.43, 4.41], [6.18, 0.8, 4.91], [9.85, 9.96, 10.18], [4.56, 10.41, 10.44], [7.78, 8.9, 9.79], [5.35, 6.94, 8.7], [7.87, 4.86, 2.55], [4.68, 10.48, 6.29], [9.49, 10.16, 1.79], [7.64, 10.71, 3.43], [2.26, 2.95, 5.44], [8.72, 5.12, 9.13], [9.1, 2.72, 0.98], [2.46, 8.96, 6.88], [4.46, 4.88, 0.96], [2.83, 4.91, 10.16], [0.73, 1.7, 8.76]], "Fe": [[9.77, 3.57, 3.26], [4.37, 4.74, 7.81], [1.0, 9.02, 3.54], [9.85, 1.14, 3.45], [2.79, 0.97, 9.71], [7.65, 2.3, 3.35], [3.87, 9.11, 8.56], [3.73, 6.01, 3.41], [3.76, 2.49, 1.6], [6.23, 9.31, 7.85], [4.82, 4.23, 5.44], [0.44, 5.75, 6.71], [6.71, 2.62, 6.13], [5.46, 7.83, 2.77], [6.95, 9.58, 5.38], [9.23, 6.71, 7.12], [2.67, 5.11, 6.13], [6.74, 0.56, 7.28], [0.75, 9.9, 8.73], [5.49, 3.66, 3.21], [0.42, 3.32, 6.9], [5.77, 1.03, 2.49], [4.24, 2.92, 9.99], [2.12, 4.68, 1.41], [1.54, 2.18, 2.71], [0.53, 9.73, 5.89], [6.33, 6.15, 4.41], [2.9, 9.87, 4.81], [8.77, 2.38, 7.91], [4.55, 2.34, 7.21], [10.38, 7.66, 5.22], [9.22, 3.11, 5.54], [6.46, 3.01, 8.79], [8.43, 0.76, 5.54], [9.75, 10.03, 4.44], [1.73, 6.91, 2.24], [1.88, 7.37, 5.16], [2.44, 3.35, 8.25], [5.15, 9.97, 3.77], [10.6, 0.83, 6.51], [9.15, 5.6, 4.74]], "P": [[10.78, 7.17, 3.13], [8.91, 8.42, 0.54], [3.19, 3.81, 3.45], [5.67, 8.61, 10.08], [0.13, 3.38, 1.33], [3.3, 8.31, 3.17], [5.06, 5.09, 9.94], [0.45, 10.86, 2.4], [2.44, 9.76, 10.37], [9.96, 0.54, 8.76], [9.69, 4.57, 7.28], [5.06, 1.12, 0.3], [7.64, 7.12, 8.61], [7.78, 7.48, 5.66], [0.19, 2.37, 4.81], [4.8, 0.32, 8.43], [0.24, 7.96, 7.31], [8.2, 0.84, 1.58], [7.34, 4.15, 4.59], [1.24, 6.35, 10.92], [8.44, 3.27, 10.1], [5.92, 5.77, 2.24]], "Zr": [[3.85, 1.41, 4.35], [10.96, 0.98, 0.18], [7.5, 0.58, 9.96], [6.96, 5.21, 7.02], [3.08, 10.76, 1.75], [7.01, 6.53, 0.05], [10.18, 7.29, 9.53], [6.47, 3.29, 0.75], [2.28, 0.62, 6.98], [8.21, 7.77, 3.06], [6.52, 9.75, 1.17], [0.08, 4.07, 9.75], [4.64, 7.51, 5.97], [0.52, 8.77, 0.73], [9.03, 9.52, 7.34], [2.36, 6.74, 8.42], [9.97, 5.7, 1.19], [0.81, 4.92, 4.04], [3.74, 7.53, 0.41]]}}, "density": {"method": "The volume that VASP's r²SCAN gave after the learned potential's quench.", "known_error": "Against 31 measured amorphous metals it was 3% high on average, and its root-mean-square error in a change was 9%.", "g_per_cm3": 7.03}}